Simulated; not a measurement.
{"formula": "BaAg2GaF8", "space_group": "P-1", "property": "band gap and magnetic moments under pressure", "method": {"name": "r²SCAN, from cells of slightly less and more volume with the shape and atoms relaxed, at 0 K", "program": "dft", "known_error": "In our tests of r²SCAN on nine mostly stiff crystals without moments, the gap's dE/d ln V was on average 1.0 eV from the measured one and its dE/dP 7 meV per GPa, though a soft crystal's error per GPa can be many times that, and those tests say nothing of a magnet's slopes."}, "notes": ["The remaining notes are on the crystal's structure and ground state.", "r²SCAN can choose the wrong magnetic order, or give one to a crystal that really has none."], "caution": "The crystal's structure or ground state is in some doubt; see the notes after the results.", "structure": {"cell": {"a": 4.735, "b": 5.32, "c": 7.274, "alpha": 99.31, "beta": 94.76, "gamma": 90.19}, "sites": [["Ag", "2i", 0.4461, 0.4751, 0.7384], ["Ba", "1a", 0, 0, 0], ["Ga", "1b", 0, 0, 0.5], ["F", "2i", 0.1003, 0.7563, 0.292], ["F", "2i", 0.1949, 0.8284, 0.6783], ["F", "2i", 0.3125, 0.2162, 0.4824], ["F", "2i", 0.4765, 0.2619, -0.0019]], "relaxed_in": "r²SCAN", "starting_structure": "a calculated one from the Alexandria database"}, "values": {"gap_slope_with_pressure_meV_per_GPa": 34.2, "gap_slope_with_log_volume_eV": -1.32, "least_direct_gap_slope_with_log_volume_eV": -1.02, "log_moment_slope_with_log_volume": -0.07, "hydrostatic_bulk_modulus_GPa": 38.5}, "ground_state": {"method": "r²SCAN", "program": "dft", "energy_above_hull_meV_per_atom": 77, "band_gap_eV": 0.32, "magnetic_order": "antiferromagnetic", "kind_of_order_is_decided_in_this_method": false}, "notes_on_the_results": {"notes": ["With 1% less and more volume (steps of 0.01 in ln V), and the shape and atoms relaxed, in the same magnetic order, the pressure changes by +0.41 and −0.36 GPa, which is a bulk modulus of 38.5 GPa. Each 1% of volume changes a by 0.19%, b by 0.51% and c by 0.26%, and the angles too.", "The r²SCAN gap changes by +13 meV when squeezed and by −13 meV when stretched, so dE/d ln V is −1.32 eV and dE/dP is 34.2 meV per GPa.", "The least direct gap changes by +10 meV when squeezed and by −10 meV when stretched, so its dE/d ln V is −1.02 eV and its dE/dP is 26.4 meV per GPa.", "The integral of the spin density's size, which is 0.09 μB per atom, changes by +0.06% when squeezed and by −0.07% when stretched, so d ln m/d ln V is −0.07.", "The remaining notes are on the crystal's structure and ground state.", "Started from a learned potential's guess instead, DFT relaxes the crystal into another form, with space group P-1 and 13.76 Å³ per atom, which is 10 meV per atom lower, and which the energy above the hull doesn't count.", "The magnetic order is undecided, since the lowest states are too close to rank with confidence.", "The gap depends on the order: in r²SCAN and on the same k-points, another state, with a net moment of 1.0 μB per formula unit, has a gap that is 0.13 eV narrower.", "Without a U, the gap in r²SCAN of a compound with moments on an open d shell can be several times too narrow."]}, "run_times": {"this_property": ["r²SCAN relaxation in a fixed cell, 11 runs (24 atoms, 112 k-points, spin-polarised): from 55 s (2 steps) to 1.9 min (5 steps) on 16 vCPUs (AMD EPYC), summing to 14 min.", "r²SCAN single point with band energies, 3 runs (24 atoms, 112 k-points, spin-polarised): from 38 s (bands at 89 k-points) to 49 s (bands at 74 k-points) on 16 vCPUs (AMD EPYC), summing to 2.2 min.", "Together these used 4.3 vCPU-hours."]}}